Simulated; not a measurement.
{"formula": "BaNb8O14", "space_group": "Pbam", "property": "surface energy and band edges", "of": {"face": "(0 1 0)", "termination": "O, with half a plane of O at 0.70 Å and 2 Nb at 1.62 Å beneath it as cut"}, "method": {"name": "r²SCAN on a slab, with HSE06 for the band edges that are marked so", "program": "dft", "known_error": "In our tests on ten faces, ionisation energies were on average 0.4 eV off in HSE06 and 0.8 in r²SCAN, and up to 1.1 and 1.7 too low (MgO), and seven faces' affinities 0.3 and 0.4 eV off on average, and up to 0.9 and 1.2; the surface energy is untested."}, "notes": ["The band edges are the crystal's own, and leave out the face's states in the gap.", "The cut isn't flat, but goes round some atoms.", "The cut breaks 17.9 Nb–O (2.02 to 2.18 Å) and 7.2 Ba–O (2.93 Å) bonds per nm², for the two new faces together.", "The slab is bare and stoichiometric. A learned potential (PET-OMat) chose its cut and starting positions, from which r²SCAN relaxed it, with its middle held. A reconstruction may have been missed."], "caution": "Some of these results are doubtful; see the notes after them.", "values": {"surface_energy_J_per_m2": 1.5, "ionisation_energy_eV": 6.09, "electron_affinity_eV": 5.76, "ionisation_energy_hse06_eV": 6.46, "electron_affinity_hse06_eV": 5.6, "gap_at_face_eV": 0.06, "filled_surface_states_above_valence_top_eV": 0.27, "tensile_surface_stress_averaged_over_directions_N_per_m": -1.3, "outer_atoms_move_out_from_slab_middle_A": {"O": -0.31}}, "structure": {"cell": {"a": 9.378, "b": 10.283, "c": 5.956}, "sites": [["Ba", "2a", 0, 0, 0], ["Nb", "4g", 0.119, 0.3351, 0], ["Nb", "4h", 0.1184, 0.8367, 0.5], ["Nb", "8i", 0.1238, 0.5763, 0.2311], ["O", "2b", 0, 0, 0.5], ["O", "2d", 0, 0.5, 0.5], ["O", "4g", 0.2431, 0.1553, 0], ["O", "4h", 0.2305, 0.6788, 0.5], ["O", "8i", 0.0063, 0.7534, 0.2477], ["O", "8i", 0.2435, 0.9126, 0.2508]], "relaxed_in": "r²SCAN", "starting_structure": "a calculated one from the Materials Project", "slab": {"atoms": 92, "thickness_A": 20.6, "surface_cell": {"a": 5.96, "b": 9.38, "gamma": 90.0}}}, "ground_state": {"method": "r²SCAN", "program": "dft", "energy_above_hull_meV_per_atom": 0, "magnetic_order": "none"}, "notes_on_the_results": {"notes": ["Relaxing moves O atoms by up to 1.5 Å, so the values are of a face that has rearranged, and may no longer end as it was cut.", "The final run leaves forces of up to 0.25 eV/Å, so the slab isn't fully relaxed.", "The remaining notes are on the crystal's structure and ground state.", "In r²SCAN, a gap as narrow as this crystal's is often half the real one, or less."]}, "run_times": {"this_property": ["The learned potential PET-OMat, first guess at the structure, which DFT may not use (46 atoms): 11 s on 4 vCPUs (AMD EPYC).", "The learned potential PET-OMat, screening and relaxations of candidate slabs, 4 runs: from 2.8 min (at most 128 atoms, 1 face) to 8.4 min (at most 200 atoms, 8 faces) on 16 vCPUs, summing to 18 min.", "r²SCAN single point, 14 runs: from 23 s (46 atoms, 75 k-points) to 23 min (138 atoms, 15 k-points, cell with vacuum) on 16 vCPUs, summing to 90 min.", "r²SCAN single point, 5 runs (138 atoms, cell with vacuum): from 14 min (40 k-points) to 19 min (60 k-points) on 32 vCPUs (AMD EPYC), summing to 80 min.", "r²SCAN single point (46 atoms, 6 k-points, cell with vacuum): 87 s on 4 vCPUs (AMD EPYC).", "r²SCAN relaxation in a fixed cell, 11 runs (cell with vacuum): from 4.3 min (46 atoms, 12 k-points, 8 steps) to 2.0 h (138 atoms, 28 k-points, 9 steps) on 16 vCPUs, summing to 8.6 h.", "HSE06 single point with band energies (46 atoms, 45 k-points, bands at 1 k-point): 8.6 min on 32 vCPUs (Intel Xeon).", "HSE06 single point, 4 runs: from 6.8 min (46 atoms, 45 k-points) to 1.8 h (92 atoms, 8 k-points, cell with vacuum) on 32 vCPUs, summing to 4.5 h.", "HSE06 single point (46 atoms, 6 k-points, cell with vacuum): 9.4 min on 16 vCPUs (AMD EPYC).", "r²SCAN single point with band energies, 2 runs: 32 s (46 atoms, 45 k-points, bands at 1 k-point) and 8.0 min (92 atoms, 15 k-points, bands at 18 k-points, cell with vacuum) on 16 vCPUs.", "Together these used 364 vCPU-hours.", "These runs were for 4 cuts of its faces together."]}}